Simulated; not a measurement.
{"formula": "Hf2MnAl3", "space_group": "P6_3/mmc", "property": "plasma frequency and Fermi velocity", "method": {"name": "r²SCAN", "program": "The DFT code and BoltzTraP2 26.3.1", "known_error": "In our tests on 28 metals, its plasma frequencies missed the measured ones by 13% in the median and were mostly too high, most of all in the magnets Fe and FeSn, at 1.7 and 2.6 times the measured."}, "notes": ["BoltzTraP2 interpolated the bands from 630 irreducible k-points. The sums over the Fermi surface are at 300 K, without spin–orbit coupling, averaged over magnetic domains. The plasma frequency is Drude's, unscreened. All electrons are taken to have one mean free path λ, which isn't calculated. Correlations that make electrons heavier are left out.", "These are the figures of the magnetic order that is given, and can change much with that order.", "The remaining notes are on the crystal's structure and ground state.", "r²SCAN can give a metal moments that are too large, or that the real one lacks, and can choose the wrong order."], "caution": "The crystal's structure or ground state is in some doubt; see the notes after the results.", "values": {"plasma_frequency_eV": 1.75, "rms_fermi_velocity_1e5_m_per_s": 2.12, "resistivity_times_mean_free_path_1e-16_ohm_m2": 37.0, "lowest_plasma_frequency_eV": 1.56, "highest_plasma_frequency_eV": 2.09, "resistivity_times_mean_free_path_along_best_axis_1e-16_ohm_m2": 27.0, "resistivity_times_mean_free_path_along_worst_axis_1e-16_ohm_m2": 45.4}, "structure": {"cell": {"a": 5.259, "c": 8.486}, "sites": [["Hf", "4f", "1/3", "2/3", 0.0594], ["Mn", "2a", 0, 0, 0], ["Al", "6h", 0.8316, 0.6632, 0.25]], "relaxed_in": "r²SCAN", "starting_structure": "a calculated one from the Open Quantum Materials Database"}, "ground_state": {"method": "r²SCAN", "program": "dft", "energy_above_hull_meV_per_atom": 0, "magnetic_order": "antiferromagnetic"}, "notes_on_the_results": {"notes": ["The plasma frequency is 1.56 eV in the ab plane and 2.09 along c, with a root mean square of 1.75. On their own k-mesh, these sums have 0.44 states per eV and atom at the Fermi level.", "The resistivity times λ is 45.4 × 10⁻¹⁶ Ω m² in the ab plane and 27.0 along c, with a harmonic mean of 37.0.", "The remaining notes are on the crystal's structure and ground state.", "A non-collinear magnetic order, of which none was calculated, is likely to be lower.", "In its magnetic order, a distortion shifts atoms by up to 0.02 Å, which is averaged out in the structure that is given."]}, "run_times": {"this_property": ["r²SCAN single point with band energies, 8 runs (24 atoms, 224 k-points, spin-polarised): from 40 s (bands at 105 k-points) to 2.0 min (bands at 320 k-points) on 16 vCPUs (AMD EPYC), summing to 11 min.", "BoltzTraP2, band interpolation and Boltzmann transport, 4 runs (24 atoms, 20 bands): from 4 s (48 irreducible k-points) to 8 s (630 irreducible k-points) on 4 vCPUs (AMD EPYC), summing to 22 s.", "Together these used 2.9 vCPU-hours."]}}